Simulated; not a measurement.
{"formula": "Y3Pd2PtSn3", "space_group": "P-62m", "property": "electric field gradients and quadrupole couplings", "method": {"name": "r²SCAN", "program": "our DFT code", "known_error": "These runs use's own PAW data, which differ from the ground state's."}, "notes": ["The gradients are for atoms at rest. Vzz is the tensor's principal value of largest size. A coupling is the size of eQVzz/h, for the isotope's tabulated quadrupole moment Q (Stone, IAEA, INDC(NDS)-0833, 2021).", "Spin–orbit coupling is left out, which can move the gradients at and beside Pt and Sn. In our tests it moved some heavy elements' by next to nothing, and Bi's in Bi₂Se₃ by over half.", "We haven't compared a gradient at Pt with measurement, so the known error doesn't cover it."], "caution": "Some of these results are doubtful; see the notes after them.", "structure": {"cell": {"a": 7.504, "c": 4.008}, "sites": [["Y", "3f", 0.4033, 0, 0], ["Pd", "2d", "1/3", "2/3", 0.5], ["Pt", "1a", 0, 0, 0], ["Sn", "3g", 0.7411, 0, 0.5]], "relaxed_in": "r²SCAN", "starting_structure": "a calculated one from the Open Quantum Materials Database"}, "values": {"sites": {"Y": {"Vzz_1e21_V_per_m2": -1.57, "asymmetry": 0.47}, "Pd": {"Vzz_1e21_V_per_m2": 11.8, "asymmetry": 0.0, "isotope": "105Pd", "quadrupole_coupling_size_MHz": 188, "highest_NQR_line_MHz": 56.4}, "Pt": {"Vzz_1e21_V_per_m2": 4.0, "asymmetry": 0.0, "Vzz_axis": "along c"}, "Sn": {"Vzz_1e21_V_per_m2": -8.7, "asymmetry": 0.97}}}, "ground_state": {"method": "r²SCAN", "program": "our DFT code", "energy_above_hull_meV_per_atom": 13, "magnetic_order": "none"}, "notes_on_the_results": {"notes": ["By Löwdin's projections in our DFT code, Pt's d orbitals hold 8.97 electrons, and dxy + dx²−y² − (dxz + dyz)/2 − dz² is +0.08, with z along the axis of Vzz. These counts move charge from anions to cations, so they compare only between sites with like neighbours, and to about 0.03 electron. A positive imbalance makes Vzz more positive, but uneven p orbitals, which aren't counted, often outweigh it.", "The gradient at Pd and Pt is what is left of large parts that cancel. In our repeats of gradients over 0.3 × 10²¹ V/m² that passed our other checks, our DFT code's and VASP's sizes differed by over a quarter at 3 of 36 sites of Pd.", "At Y, Pd and Sn, a coarser mesh of k-points may change the gradient by up to a quarter, or by 0.04 × 10²¹ V/m² where it is small.", "Where the asymmetry is near 1, Vzz's sign and axis say little."]}, "run_times": {"this_property": ["Our DFT code, r²SCAN single point with electric field gradients (9 atoms, 2,420 k-points): 3.8 min on 4 vCPUs (Intel Xeon).", "Our DFT code, r²SCAN single point with electric field gradients on a coarser k-mesh as a check (9 atoms, 1,296 k-points): 2.0 min on 4 vCPUs (Intel Xeon).", "Our DFT code, r²SCAN single point (9 atoms, 588 k-points): 30 s on 4 vCPUs (AMD EPYC).", "Together these used 25 vCPU-minutes."]}}